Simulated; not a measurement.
{"formula": "SrCoRhO6", "space_group": "P1", "property": "magnetic ground state among collinear orders", "method": {"name": "r²SCAN+U (U = 2.3 eV on Co)", "program": "dft", "known_error": "On oxides and halides with a U in our tests, it told rightly whether a magnet has a net moment or is an antiferromagnet in 158 of 184, missed measured ordered moments by 0.3 μB on average, and gave an order to 10 of 11 that really have none. Its competing phases and elements may have used any of our builds. Put on one zero, their energies agreed within 0.13 meV per atom in nine of ten, but about one magnetic run in fifty ended in another state."}, "notes": ["The moments are spins alone, and a site's is that within a sphere whose radius is about 0.4 of its atom's shortest bond. That holds only a third to three quarters of a 4d or 5d ion's spin.", "A label such as O1 counts that element's sites, in the structure's order.", "The crystal's structure is within 0.1 Å of space group P312.", "With a U, an order of the d orbitals can distort a crystal far more than it really does."], "caution": "Some of these results are doubtful; see the notes after them.", "values": {"magnetic_order": "antiferromagnetic", "kind_of_order_is_decided_in_this_method": true, "net_moment_μB_per_formula_unit": 0.0, "site_moments_μB": {"Co": [0.85, -0.85], "Rh": [1.05, -1.05], "O1": [0.21, -0.21], "O6": [0.3, -0.3], "O5": [0.25, -0.25], "O4": [0.31, -0.31], "O2": [0.18, -0.18]}, "list_of_orders": [{"order": "the ground state's order (spins opposed in half of the Co–Rh pairs at 2.88 Å, none at 2.91 Å and all of the Co–Co pairs at 5.41 Å)", "energy_meV_per_magnetic_atom": -12.8}, {"order": "spins opposed in half of the Co–Rh pairs at 2.88 Å, none at 2.91 Å and none of the Co–Co pairs at 5.41 Å", "energy_meV_per_magnetic_atom": -12.5}, {"order": "spins opposed in none of the Co–Rh pairs at 2.88 Å, none at 2.91 Å and all of the Co–Co pairs at 5.41 Å", "energy_meV_per_magnetic_atom": -2.9}, {"order": "parallel spins", "energy_meV_per_magnetic_atom": 0}, {"order": "spins opposed in all of the Co–Rh pairs at 2.88 Å, none at 2.91 Å and all of the Co–Co pairs at 5.41 Å", "energy_meV_per_magnetic_atom": 1.2}, {"order": "Co opposed to Rh (spins opposed in all of the Co–Rh pairs at 2.88 Å, all at 2.91 Å and none of the Co–Co pairs at 5.41 Å)", "energy_meV_per_magnetic_atom": 8.4}]}, "structure": {"cell": {"a": 4.968, "b": 5, "c": 5.41, "alpha": 89.95, "beta": 89.7, "gamma": 60.62}, "sites": [["Sr", "1a", 0, 0, 0], ["Co", "1a", 0.3296, 0.3277, 0.5007], ["Rh", "1a", 0.6657, 0.668, 0.5013], ["O", "1a", 0.0058, 0.6203, 0.3051], ["O", "1a", 0.0125, 0.3715, 0.6956], ["O", "1a", 0.3682, 0.0161, 0.3084], ["O", "1a", 0.3686, 0.6195, 0.6917], ["O", "1a", 0.6184, 0.0045, 0.6989], ["O", "1a", 0.6242, 0.3675, 0.3116]], "relaxed_in": "r²SCAN+U (U = 2.3 eV on Co)", "starting_structure": "a calculated one from the Alexandria database"}, "ground_state": {"method": "r²SCAN+U", "program": "dft", "energy_above_hull_meV_per_atom": 84}, "notes_on_the_results": {"notes": ["By their coarse meshes of k-points, the list's energies can be several meV off.", "The crystal's relaxation began in space group P312 with 9 atoms in the primitive cell, and didn't keep that symmetry.", "Spins are opposed in half of the Co–Rh pairs at 2.88 Å and in none at 2.91 Å. The spins form (011) layers 1.2 to 2.2 Å apart, two up and two down.", "This is the lowest state found from 18 collinear starts. The list's distances and energies, per Co or Rh atom, are from rougher runs with fewer k-points, on the structure relaxed from parallel spins. With the two compared states relaxed and with the full k-points, this state lies 14.3 meV per Co or Rh atom below parallel spins. The list leaves out further states, from −1.9 up. In the list, the state at +8.4 is a metal.", "The electrons with a U may settle in several states, and this is the lowest that a search found in this cell. The orbitals with a U have less symmetry than the starting structure, and the atoms were free to follow. A run that starts from free atoms' orbitals, with high parallel spins, ends instead in a metal. That lies 9 meV per atom above the lowest state that a search of the orbitals finds, with both on a starting guess that a learned potential had relaxed and DFT hadn't.", "The crystal has moments on Rh, which has no U, and in our tests on such compounds the gap in r²SCAN+U was typically a third of HSE06's.", "The ground state leaves out spin–orbit coupling, which is strong on Rh, and can change or remove the moments, and with them the order and any gap."]}}